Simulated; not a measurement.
{"formula": "Ca2ZrSnO6", "space_group": "R3", "property": "spontaneous polarisation and its reversal", "method": {"name": "r²SCAN, by the Berry phase along a path from a relaxed non-polar structure, at 0 K", "program": "The DFT code, with our own scripts for that structure, the path, the branch and the barrier", "known_error": "In our tests on 22 ferroelectric phases, the polarisation at 0 K was typically 28% from the one measured at finite temperature and usually too high, by half or more in all five with barriers under 5 meV per atom. At worst it was 6.6 times the measured one in SrBi₂Ta₂O₉ and 3.5 times in Sn₂P₂S₆, or 1.9 and 2.3 times other published values, which we took up only after seeing those misses. No measurement tests the barrier or the field."}, "notes": ["The polarisation is the change from the reference, a non-polar structure halfway to the reversed crystal, on the one branch that the Berry phase follows over 6 points of a path from there to the crystal, which are interpolated and not relaxed. It is the charge that this route carries, and one that moves other atoms, or turns whole molecules, can give another size or the opposite sign.", "The reference was relaxed with its symmetry held, and is given with its own axes, origin and order of sites.", "The shifts of the crystal's sites run from the reference to the crystal, and are measured from the mean of the O atoms.", "The reference is the top of the path. Another route could be easier.", "The ideal field comes from the path's steepest slope of the energy against the polarisation, with the whole crystal turning over at once. Real crystals switch at far lower fields, by moving the walls between domains, if they don't break down first.", "Of two far references that were found, DFT was given only the one that a learned potential, PET-OMat, chose after relaxing each itself. No value here is the potential's.", "References were sought only in the crystal's primitive cell. An antipolar order that needs a larger cell wasn't tried, and could lie far lower, even below the crystal.", "Where a cation has a lone pair, as Pb, Bi and Sn can, r²SCAN can greatly overstate the polar distortion, as it did in PbTiO₃ and Sn₂P₂S₆.", "The values leave out spin–orbit coupling.", "The remaining notes are on the crystal's structure and ground state.", "The gap in r²SCAN is typically 20 to 30% too narrow, by our tests."], "caution": "Some of these results are doubtful; see the notes after them.", "values": {"spontaneous_polarisation_μC_per_cm2": 40.0, "switching_barrier_upper_bound_meV_per_atom": 10.0, "polar_well_depth_upper_bound_meV_per_atom": 10.0, "ideal_switching_field_upper_bound_MV_per_cm": 7.2, "its_components_along_the_axes_μC_per_cm2": {"c": 40.0}, "quanta_between_branches_μC_per_cm2": {"c": 175}, "shifts_along_the_polarisation_Å": {"Ca1": 0.66, "Ca2": 0.28, "Zr": 0.16, "Sn": 0.14, "O1": -0.04, "O2": 0.04}, "reference_band_gap_eV": 4.98, "reference_energy_above_the_crystal_meV_per_atom": 10.0, "reference_structure": {"space_group": "R-3", "cell": {"a": 5.669, "c": 13.884}, "sites": [["Ca", "6c", 0, 0, 0.2631], ["Zr", "3a", 0, 0, 0], ["Sn", "3b", 0, 0, 0.5], ["O", "18f", 0.0089, 0.4118, 0.2523]]}}, "structure": {"cell": {"a": 5.631, "c": 14.148}, "sites": [["Ca", "3a", 0, 0, 0], ["Ca", "3a", 0, 0, 0.4991], ["Zr", "3a", 0, 0, 0.2274], ["Sn", "3a", 0, 0, 0.7259], ["O", "9b", 0.0771, 0.344, 0.799], ["O", "9b", 0.0805, 0.732, 0.3002]], "relaxed_in": "r²SCAN", "starting_structure": "a calculated one from the Alexandria database"}, "ground_state": {"method": "r²SCAN", "program": "dft", "energy_above_hull_meV_per_atom": 21, "magnetic_order": "none"}, "notes_on_the_results": {"notes": ["The path has a gap at every point that was calculated.", "The search went on to far references, which take a large shear, or a shift of over 1.2 Å for some atom or 0.56 Å as a root mean square. Their paths' values are printed only for comparison, since a real crystal may well not switch by so long a route.", "A far one, in space group P-1, lies 540 meV per atom above the crystal. Its unrelaxed path's barrier is 678 meV per atom, and it carries 135 μC/cm².", "The remaining notes are on the crystal's structure and ground state.", "The crystal lies 21 meV per atom above another structure of this formula, one from our own calculations in space group P2_1/c."]}, "run_times": {"this_property": ["r²SCAN relaxation (10 atoms, 4×4×4 k-mesh, 8 steps): 10 s on 4 vCPUs (Intel Xeon).", "r²SCAN relaxation, 2 runs (10 atoms): 8 s (150 k-points, 2 steps) and 9 s (4×4×4 k-mesh, 12 steps) on 16 vCPUs (Intel Xeon).", "r²SCAN single point (10 atoms, 7×7×7 k-mesh): 8 s on 4 vCPUs (AMD EPYC).", "r²SCAN single point (10 atoms, 294 k-points): 5 s on 16 vCPUs (AMD EPYC).", "r²SCAN single point with band energies, 3 runs (10 atoms): from 12 s (4×4×4 k-mesh, bands at 57 k-points) to 14 s (4×4×4 k-mesh, bands at 90 k-points) on 4 vCPUs, summing to 38 s.", "r²SCAN single point with band energies (10 atoms, 180 k-points, bands at 490 k-points): 12 s on 16 vCPUs (Intel Xeon).", "r²SCAN single point with Berry-phase polarisation, 6 runs (10 atoms, 5×5×5 k-mesh): 9 to 16 s each on 4 vCPUs (Intel Xeon), summing to 71 s.", "r²SCAN single point with Berry-phase polarisation, 11 runs (10 atoms, 9×9×9 k-mesh): 7 to 42 s each on 16 vCPUs, summing to 4.8 min.", "The learned potential PET-OMat, screening of polarisation-switching paths (10 atoms, 2 paths): 19 s on 4 vCPUs (AMD EPYC).", "Together these used 96 vCPU-minutes."]}}